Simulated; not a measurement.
{"formula": "BiCo2GaS6", "space_group": "P2_1/m", "property": "refractive index and optical absorption", "method": {"name": "r²SCAN by independent particles, moved to HSE06's gap, without excitons, local fields, phonons or spin–orbit coupling", "program": "dft", "known_error": "In our tests on 54 crystals with direct gaps over 1.2 eV, it missed the refractive index measured below the gap by 3% on average, while Abbe numbers were about a quarter too high, and absorption near the edge was often only half the measured."}, "notes": ["If p, d or f levels of Bi form a band edge, spin–orbit coupling mixes them, which can brighten a weak or forbidden transition, though not one that parity forbids, and can shrink the spread between polarisations.", "The onsets share the error of HSE06's gap. In our tests on eight compounds of Cr, Fe, Co or Ni without moments, HSE06's gap was always wider than the measured one, by 0.5 to 2.3 eV, about as much as it lay above plain r²SCAN's.", "Coordinates of k are in the reciprocal axes of the conventional cell.", "The remaining notes are on the crystal's structure and ground state.", "Without spin–orbit coupling, the gap in r²SCAN of a compound of Pb, Bi or Po can be far wider than the real one, as it is in PbTe and Bi₂Te₃."], "caution": "Some of these results are doubtful; see the notes after them.", "structure": {"cell": {"a": 10.392, "b": 3.55, "c": 11.156, "beta": 114.93}, "sites": [["Bi", "2e", 0.0916, 0.25, 0.3599], ["Co", "2e", 0.2511, 0.25, 0.7562], ["Co", "2e", 0.4619, 0.25, 0.3598], ["Ga", "2e", 0.6548, 0.25, 0.9099], ["S", "2e", 0.0622, 0.25, 0.8123], ["S", "2e", 0.2562, 0.25, 0.1592], ["S", "2e", 0.4493, 0.25, 0.7147], ["S", "2e", 0.6269, 0.25, 0.5665], ["S", "2e", 0.6421, 0.25, 0.1064], ["S", "2e", 0.8495, 0.25, 0.3881]], "relaxed_in": "r²SCAN", "starting_structure": "a calculated one from the Open Quantum Materials Database"}, "values": {"refractive_index_at_long_wavelengths": 3.38, "electronic_permittivity": 11.5, "refractive_index_at_589_nm": 4.48, "refractive_index_at_589_nm_by_polarisation": {"at 30° from c": 4.01, "at 55° from a": 4.47, "along b": 4.91}, "birefringence_at_long_wavelengths": 0.26, "birefringence_at_589_nm": 0.902, "abbe_number": null, "onset_of_direct_absorption_at_1_per_μm_eV": 1.68, "onset_above_band_gap_eV": 0.53, "onset_of_direct_absorption_at_10_per_μm_eV": 1.96, "direct_absorption_at_589_nm_per_μm": 17, "efficiency_of_an_ideal_solar_cell_0.5_μm_thick_by_direct_absorption_percent": 17.9}, "ground_state": {"method": "r²SCAN", "program": "dft", "energy_above_hull_meV_per_atom": 63, "magnetic_order": "none"}, "notes_on_the_results": {"notes": ["Every transition is moved up by 0.63 eV, which makes the least direct gap 1.66 eV, as in HSE06. The band gap in HSE06 is 1.15 eV, and without phonons nothing is absorbed between the two.", "The transition across r²SCAN's least direct gap, at a point near k = (0.32, 0, −0.46), is weak: its Kane energy 2|p|²/m is 0.34 eV, as a mean over polarisations. The first transition at that point whose mean Kane energy is 1 eV or more lies 1.12 eV higher.", "Some polarisation reaches 1 per μm at 1.66 eV, and at 1.79 eV all of them do, a spread of 0.12 eV. The first polarisation lies nearly perpendicular to the bc plane and the last at 3° from c, 78° apart.", "Up to 9 eV, the mean ε₂, smoothed by 0.1 eV, has peaks of 13 at 2.8 eV and 12 at 4.4 eV.", "Light of 589 nm lies above the direct gap, so the index there is the real part of a complex one, which we haven't tested and which can change fast with the wavelength. The mean index doesn't rise from 656 nm to 486, where it is 4.28 and 4.05, so it has no Abbe number.", "Sunlight (AM1.5G) offers 42.3 mA/cm² above the band gap of 1.15 eV, of which a film 500 nm thick on a mirror, with no reflection at its front, absorbs 23.1 by direct transitions. With only the radiative loss of a perfect absorber with that gap, a film's efficiency would be 17.9%. With so indirect a gap a real film also absorbs with a phonon's help, as silicon does, and could be far more efficient.", "Spin–orbit coupling, which is left out, narrows the least direct gap by 0.13 eV, and may move the onsets by as much.", "If this gap lies between the filled and the empty d levels of Co, HSE06 may overstate it, since in pyrite it sets such levels over 1 eV farther apart than GW does (Zhang and Jiang, 2021, Front. Chem. 9, 747972). The onsets would then be too high, and the index too low."]}, "run_times": {"this_property": ["HSE06 single point with band energies (20 atoms, 48 k-points, bands at 8 k-points): 37 s on 32 vCPUs (AMD EPYC).", "r²SCAN single point with independent-particle optics (20 atoms, 90 k-points, 45-point k-mesh for the optics, 192 bands, k·p interpolation between the k-points): 42 s on 16 vCPUs (AMD EPYC).", "r²SCAN single point with independent-particle optics (20 atoms, 90 k-points, 1 k-point for the optics, 48 empty bands): 24 s on 16 vCPUs (AMD EPYC).", "Together these used 37 vCPU-minutes."]}}